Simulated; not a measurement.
{"formula": "Ti2NbIr", "space_group": "Fm-3m", "property": "relaxed structure and formation energy", "method": {"name": "r²SCAN", "program": "dft", "known_error": "On alloys and other crystals with few anions or none in our tests, it missed measured formation enthalpies by 0.05 eV per atom and volumes by 1.5% on average. Its competing phases and elements may have used any of our builds. Put on one zero, their energies agreed within 0.13 meV per atom in nine of ten, but about one magnetic run in fifty ended in another state."}, "notes": ["A learned potential took the relaxation's first steps, and DFT finished it. No distortion of lower symmetry was looked for, except any that an order of spins or orbitals brings, so the crystal may be unstable against one.", "The values with spin–orbit coupling rest on a further run, with no atom moved. All the others leave it out.", "The hull is built from a list of measured and predicted phases of these elements, in the same method. Most of those were relaxed by a learned potential and then loosely by DFT, which in a few left the potential's cell as it was.", "In our tests the cohesive energies of 22 transition metals missed by 0.4 eV per atom on average, and a compound carries its elements' errors in proportion.", "The states at the Fermi level are averaged over about 0.1 eV.", "The formation energy is relative to ω-Ti (lower in r²SCAN than its usual form), bcc Nb and fcc Ir."], "values": {"formation_energy_eV_per_atom": -0.548, "energy_above_hull_meV_per_atom": 49, "cohesive_energy_eV_per_atom": 6.28, "band_gap_eV": 0.0, "states_at_fermi_level_per_eV_per_atom": 1.07, "unenhanced_sommerfeld_coefficient_mJ_per_K2_per_mol_of_atoms": 2.53, "density_g_per_cm3": 10.13, "volume_Å3_per_atom": 15.61, "magnetic_order": "none", "formation_energy_with_spin_orbit_eV_per_atom": -0.556, "band_gap_with_spin_orbit_eV": 0.0, "states_at_fermi_level_with_spin_orbit_per_eV_per_atom": 1.07, "dimensions_of_bonding": 3, "is_polar": false, "nearest_neighbours_Å": {"Ti–Ir": 2.73, "Ti–Nb": 2.73}, "neighbours": {"Ti": "4 Ir at 2.73 Å, 4 Nb at 2.73 Å and 6 Ti at 3.15 Å", "Nb": "8 Ti at 2.73 Å and 6 Ir at 3.15 Å", "Ir": "8 Ti at 2.73 Å and 6 Nb at 3.15 Å"}, "lowest_mixture_of_other_formulas": [{"formula": "Ti3Nb3Ir2", "space_group": "R32", "share_of_atoms": 0.5, "formation_energy_eV_per_atom": -0.582, "structure_is_from": "OQMD"}, {"formula": "Ti5NbIr2", "space_group": "P-4m2", "share_of_atoms": 0.5, "formation_energy_eV_per_atom": -0.608, "structure_is_from": "OQMD"}], "energy_above_that_mixture_meV_per_atom": 47}, "structure": {"cell": {"a": 6.298}, "sites": [["Ti", "8c", 0.25, 0.25, 0.25], ["Nb", "4a", 0, 0, 0], ["Ir", "4b", 0.5, 0.5, 0.5]], "relaxed_in": "r²SCAN", "before_relaxation": {"source": "a calculated one from the Alexandria database", "space_group": "Fm-3m", "cell": {"a": 6.33}, "sites": [["Ti", "8c", 0.25, 0.25, 0.25], ["Nb", "4a", 0, 0, 0], ["Ir", "4b", 0.5, 0.5, 0.5]]}}, "notes_on_the_results": {"notes": ["The crystal lies 49 meV per atom above another structure of this formula, one from OQMD in space group Ama2. That structure has a formation energy of −0.597 eV per atom and 16.1 Å³ per atom, and is listed with 8 atoms in its primitive cell. On its own mesh of k-points, that structure's gap is zero in r²SCAN.", "The relaxed crystal is itself among the listed phases, one built by analogy with a form of Ti₂VIr.", "No lower state came from starting with parallel or opposed spins."]}, "run_times": {"relaxation_and_ground_state": ["The learned potential PET-MAD, first guess at the structure, which DFT may not use (4 atoms): 12 s on 4 vCPUs (AMD EPYC).", "r²SCAN single point, 12 runs: from 5 s (4 atoms, 8×8×8 k-mesh, light settings) to 28 s (8 atoms, 256 k-points, spin-polarised, light settings) on 4 vCPUs, summing to 2.0 min.", "r²SCAN relaxation, 2 runs (4 atoms): 5 s (9×9×9 k-mesh, 4 steps) and 9 s (15×15×15 k-mesh, 5 steps) on 4 vCPUs (AMD EPYC).", "r²SCAN single point with band energies (4 atoms, 9×9×9 k-mesh, bands at 132 k-points): 8 s on 4 vCPUs (Intel Xeon).", "r²SCAN single point with density of states (4 atoms, 13×13×13 k-mesh): 10 s on 4 vCPUs (Intel Xeon).", "r²SCAN+SOC single point with density of states (4 atoms, 13×13×13 k-mesh): 15 s on 16 vCPUs (Intel Xeon).", "Together these used 15 vCPU-minutes."]}}